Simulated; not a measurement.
{"formula": "Pa2PuS6", "space_group": "C2/m", "property": "plasma frequency and Fermi velocity", "method": {"name": "r²SCAN+rVV10", "program": "The DFT code and BoltzTraP2 26.3.1", "known_error": "In our tests on 28 metals, its plasma frequencies missed the measured ones by 13% in the median and were mostly too high, most of all in the magnets Fe and FeSn, at 1.7 and 2.6 times the measured."}, "notes": ["BoltzTraP2 interpolated the bands from 636 irreducible k-points. The sums over the Fermi surface are at 300 K, without spin–orbit coupling. The plasma frequency is Drude's, unscreened. All electrons are taken to have one mean free path λ, which isn't calculated. Correlations that make electrons heavier are left out.", "In reality an actinide's 5f bands are much changed by spin–orbit coupling and by correlation, which are left out, so these figures are only a rough guide wherever those bands reach the Fermi level.", "These are the figures of the magnetic order that is given, and can change much with that order.", "The remaining notes are on the crystal's structure and ground state.", "Few compounds of Pa have been made, so a missing competing phase is likelier than usual.", "A partly filled 5f shell has several states in r²SCAN, and a calculation can end in one that is up to 0.1 eV per atom above the lowest, with another gap and another ranking of the magnetic orders.", "The ground state's moments on protactinium and plutonium are the spins alone, without the orbital moments that spin–orbit coupling brings. The real moments on protactinium and plutonium, and their order, may be quite different, or they may vanish.", "r²SCAN puts the filled 5f levels of protactinium and plutonium too high and the empty ones too low, which can close a gap, and then makes its magnetic order unreliable.", "r²SCAN+rVV10 can give a metal moments that are too large, or that the real one lacks, and can choose the wrong order."], "caution": "Some of these results are doubtful; see the notes after them.", "values": {"plasma_frequency_eV": 0.41, "rms_fermi_velocity_1e5_m_per_s": 0.5, "resistivity_times_mean_free_path_1e-16_ohm_m2": 156, "lowest_plasma_frequency_eV": 0.13, "highest_plasma_frequency_eV": 0.6, "resistivity_times_mean_free_path_along_best_axis_1e-16_ohm_m2": 75.6, "resistivity_times_mean_free_path_along_worst_axis_1e-16_ohm_m2": null, "spin_polarisation_of_current_percent": 100}, "structure": {"cell": {"a": 13.462, "b": 4.083, "c": 9.194, "beta": 98.23}, "sites": [["Pa", "4i", 0.3365, 0, 0.6671], ["Pu", "2a", 0, 0, 0], ["S", "4i", 0.0333, 0, 0.3098], ["S", "4i", 0.2994, 0, 0.3661], ["S", "4i", 0.3599, 0, 0.9529]], "relaxed_in": "r²SCAN+rVV10", "starting_structure": "a calculated one from the Alexandria database"}, "ground_state": {"method": "r²SCAN+rVV10", "program": "dft", "energy_above_hull_meV_per_atom": 134, "magnetic_order": "ferromagnetic", "kind_of_order_is_decided_in_this_method": false}, "notes_on_the_results": {"notes": ["The plasma frequency is 0.60 eV along b, 0.35 at 18° from [101] and 0.13 at 4° from [10−1], with a root mean square of 0.41.", "The resistivity times λ is 75.6 × 10⁻¹⁶ Ω m² along b, 191 at 19° from [101] and 1200 at 3° from [10−1], with a harmonic mean of 156. A product of over 999 isn't given as a value, since it is only rough, and the k-mesh's noise can make it far too low.", "The mean plasma frequency is 0.41 eV for the majority spin and 0.00 eV for the minority spin, which add in squares. In these sums the two spins have 0.70 and 0.00 states per eV and atom. With one relaxation time, the current's spin polarisation is 100%, in favour of the majority spin.", "A plasma frequency under 0.2 eV may be mostly the k-mesh's noise.", "The remaining notes are on the crystal's structure and ground state.", "The magnetic order is undecided, since the lowest states are too close to rank with confidence."]}, "run_times": {"this_property": ["r²SCAN+rVV10 single point with band energies, 5 runs (9 atoms, 384 k-points, spin-polarised): from 2.3 min (bands at 257 k-points) to 3.0 min (bands at 320 k-points) on 16 vCPUs (Intel Xeon), summing to 13 min.", "BoltzTraP2, band interpolation and Boltzmann transport, 3 runs (9 atoms, 8 bands): from 3 s (91 irreducible k-points) to 4 s (636 irreducible k-points) on 4 vCPUs, summing to 10 s.", "Together these used 3.5 vCPU-hours."]}}